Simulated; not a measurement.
{"material": "C49-TiSi₂ on GaSb(110)", "family": "semiconductors under one contact", "design": {"semiconductor": "GaSb", "face": "(110)", "contact": "C49-TiSi2"}, "name": "C49-TiSi₂ on GaSb(110)", "semiconductor": "GaSb", "semiconductor_face": "(110)", "contact": "C49-TiSi2", "contact_structure": "C49", "contact_space_group": "Cmcm", "spin": "none, so any magnetic order is left out", "terminating_element": null, "segregated_element": null, "method": "Periodic cells of alternating semiconductor and contact, each with two interfaces and its own orientation of the contact, which takes the strain. The learned potential PET-MAD chose each cell's endings and arrangement. Our DFT code then relaxed all but the semiconductor's middle in r²SCAN (PAW, 480 eV). A barrier joins r²SCAN's Fermi level to the bulk's HSE06 band edges through the electrostatic potential in that middle, with spin–orbit coupling in the valence edge. It and the interface energy are means of the cell's two interfaces. The interface energy is against the bulk semiconductor and the strained contact, whose strain energy is the learned potential's, at the chemical potentials given, which are in the middle of any range that is left free, and against the pure element for any added atoms. That with no reservoir has each cell at the potentials that favour it least, of those that the two crystals allow. A relaxation has settled once its forces are under 0.12 eV/Å and the next step promises under 0.03 eV, or once they are under 0.35 eV/Å and two steps have gained under 0.03 eV.", "check_against_measurements": {"summary": "The calculated electron barriers were compared with 84 published values, for cleanly laid metals and a few silicides on 16 semiconductors, and their difference between two semiconductors under one contact was 0.42 eV off (root mean square), or 0.38 eV without two partly finished cases. Diamond, SiC, GaN and ZnO were then set aside, as their barriers had been 0.6 to 1.2 eV off in separate checks of changing the contact, and on the other eleven it was 0.30 eV off, against 0.58 eV for predicting none, with barriers that were 0.16 eV too low on average, and nearly 0.4 eV on ZnS, ZnTe and CdTe. The difference between two contacts on one III–V crystal was worse than predicting none, and so was that between two nitrides or other such compounds on Si or Ge. On Ge, counting a later comparison, six of the seven contacts that were calculated under 0.35 eV measure 0.49 to 0.60. The ordered alloys, InAs, GaSb, AlSb, AlP, BP, BAs, BeTe, CdSe, the polar faces of CdS, compound contacts on any of these but Si and Ge, hole barriers, interface energies and the effect of changing the face are unchecked.", "properties": {"electron barrier": {"bar": "missed, with an error in a change of 0.42 eV, against a bar of 0.40 and 1.50 for predicting no change, once two partly finished cases are counted", "least_change_taken_as_resolved": "0.45 eV"}}, "failed": {"a barrier's change between two contacts on one III–V crystal": "an error in a change of 0.22 eV, against a bar of 0.40 and 0.17 for predicting no change", "a barrier's change between two nitrides or other such compounds on Si or Ge": "an error in a change of 0.36 eV, against a bar of 0.40 and 0.26 for predicting no change"}}, "notes": ["every interface is clean and at 0 K; the search lets the outer 3 to 4 Å of each crystal mix, which for a reactive metal can take up most or all of the contact, as that may be only 11 Å thick", "the search is short and can miss the lowest arrangement, and the barriers have no image lowering or band bending", "the k-mesh is shifted to leave out the zone's centre, so states at a band's very edge aren't sampled; a negative barrier means that the Fermi level lies in the band, and its size is rough", "VASP supplied the band edges' small steps from the k-mesh to the true extrema, and the spin–orbit shift"], "caution": "Some of these results are doubtful; see the notes after them.", "electron_barrier_eV": 0.22, "hole_barrier_eV": 0.32, "hse06_band_gap_eV": 0.54, "interface_energy_J_per_m2": 0.83, "interface_energy_with_no_reservoir_J_per_m2": 1.47, "values_are": "means over the cells", "cells_without_a_result": 0, "barrier_standard_error_eV": 0.08, "barrier_standard_error_is": "from the 0.14 eV by which such a contact's cells usually scatter", "chemical_potentials_against_the_elements_eV": {"Ga": -0.23, "Sb": -0.23, "Ti": -0.83, "Si": -0.41}, "cells": [{"contact_face": "(010)", "contact_strains_percent": [-0.7, -5.4], "area_angstrom2": 106.4, "formula": "Ga48Sb48Si88Ti56", "electron_barrier_eV": 0.23, "hole_barrier_eV": 0.3, "interface_energy_J_per_m2": 0.93, "k_mesh": [4, 4, 1], "largest_force_eV_per_angstrom": 0.104, "relaxation_settled": true, "thickest_mixed_layer_angstrom": 0.3, "contact_atoms": 144, "contact_atoms_over_3.6_angstrom_from_the_semiconductors": 110, "structure_from_the_learned_potential": {"lattice_angstrom": [[8.672, 6.132, 0.0], [-8.672, 6.132, 0.0], [-5.078, -2.05, 44.887]], "species": ["Ti", "Ti", "Ti", "Ti", "Ti", "Ti", "Ti", "Ti", "Ti", "Si", "Si", "Si", "Si", "Si", "Si", "Si", "Si", "Si", "Si", "Si", "Si", "Si", "Si", "Si", "Si", "Si", "Ti", "Ti", "Ti", "Ti", "Ti", "Ti", "Ti", "Ti", "Ti", "Sb", "Ga", "Ti", "Ga", "Sb", "Sb", "Ga", "Ga", "Sb", "Ga", "Sb", "Ga", "Sb", "Sb", "Sb", "Ga", "Ga", "Sb", "Ga", "Sb", "Ga", "Sb", "Ga", "Ga", "Sb", "Sb", "Sb", "Sb", "Sb", "Ga", "Ga", "Ga", "Ga", "Sb", "Sb", "Sb", "Sb", "Ga", "Ga", "Ga", "Ga", "Sb", "Sb", "Sb", "Sb", "Ga", "Ga", "Ga", "Ga", "Sb", "Sb", "Sb", "Sb", "Ga", "Ga", "Ga", "Ga", "Sb", "Sb", "Sb", "Sb", "Ga", "Ga", "Ga", "Ga", "Sb", "Sb", "Sb", "Sb", "Ga", "Ga", "Ga", "Ga", "Sb", "Ga", "Ga", "Sb", "Ga", "Sb", "Ga", "Sb", "Ga", "Ga", "Sb", "Sb", "Sb", "Ga", "Sb", "Ga", "Sb", "Ga", "Ga", "Sb", "Sb", "Ga", "Ti", "Ga", "Sb", "Ti", "Ti", "Ti", "Ti", "Ti", "Ti", "Ti", "Ti", "Ti", "Si", "Si", "Si", "Si", "Si", "Si", "Si", "Si", "Si", "Si", "Si", "Si", "Si", "Si", "Si", "Si", "Si", "Ti", "Ti", "Ti", "Ti", "Ti", "Ti", "Ti", "Ti", "Ti", "Si", "Si", "Si", "Si", "Si", "Si", "Si", "Si", "Si", "Si", "Si", "Si", "Si", "Si", "Si", "Si", "Si", "Si", "Ti", "Ti", "Ti", "Ti", "Ti", "Ti", "Ti", "Ti", "Ti", "Si", "Si", "Si", "Si", "Si", "Si", "Si", "Si", "Si", "Si", "Si", "Si", "Si", "Si", "Si", "Si", "Si", "Si", "Ti", "Ti", "Ti", "Ti", "Ti", "Ti", "Ti", "Ti", "Ti", "Si", "Si", "Si", "Si", "Si", "Si", "Si", "Si", "Si", "Si", "Si", "Si", "Si", "Si", "Si", "Si", "Si", "Si"], "cartesian_positions_angstrom": [[1.803, 8.728, -17.006], [-1.098, 6.672, -17.007], [-5.917, 7.388, -17.008], [-3.981, 4.654, -16.996], [-3.065, 9.44, -16.992], [3.724, 5.972, -16.982], [0.819, 3.954, -16.981], [-0.143, 11.505, -16.969], [-2.006, 1.904, -16.962], [-0.615, 9.098, -16.392], [-3.517, 7.049, -16.394], [1.305, 6.315, -16.365], [-6.414, 5.004, -16.341], [4.27, 8.404, -16.293], [6.107, 5.661, -16.207], [-1.597, 4.277, -16.221], [0.48, 1.661, -16.019], [3.135, 3.558, -16.01], [-2.052, 8.068, -14.898], [2.747, 7.344, -14.89], [-4.97, 6.073, -14.828], [0.805, 10.099, -14.795], [-0.082, 5.299, -14.725], [7.588, 6.695, -14.699], [4.663, 4.654, -14.571], [-3.035, 3.331, -14.519], [3.188, 9.74, -14.234], [0.351, 7.718, -14.141], [-2.551, 5.747, -14.125], [-1.568, 10.398, -14.103], [5.113, 7.089, -14.097], [-7.333, 6.294, -14.047], [-4.391, 8.367, -14.042], [-0.617, 2.943, -14.013], [2.271, 5.022, -14.026], [1.894, 2.552, -12.573], [-4.952, 5.406, -12.366], [1.117, 10.027, -12.284], [-0.783, 5.236, -12.237], [2.604, 7.611, -12.188], [-1.951, 8.094, -12.165], [5.587, 5.216, -12.106], [8.272, 6.01, -11.975], [-2.109, 1.836, -11.788], [2.118, 3.127, -9.963], [4.407, 4.543, -9.807], [2.284, 9.09, -9.805], [-4.397, 4.725, -9.775], [-0.01, 4.714, -9.733], [-0.001, 10.617, -9.68], [-2.166, 9.067, -9.631], [-2.21, 3.236, -9.575], [2.161, 1.625, -7.697], [4.37, 6.101, -7.623], [2.206, 7.65, -7.597], [-8.623, 6.165, -7.582], [6.511, 7.657, -7.568], [-4.413, 6.157, -7.561], [0.024, 6.17, -7.544], [-2.187, 7.582, -7.503], [-4.336, 4.599, -5.42], [0.0, 10.731, -5.42], [0.0, 4.599, -5.42], [4.336, 4.599, -5.42], [-2.168, 9.198, -5.42], [2.168, 3.066, -5.42], [2.168, 9.198, -5.42], [-2.168, 3.066, -5.42], [-2.168, 7.665, -3.252], [2.168, 1.533, -3.252], [2.168, 7.665, -3.252], [-2.168, 1.533, -3.252], [0.0, 0.0, -3.252], [4.336, 6.132, -3.252], [-4.336, 6.132, -3.252], [0.0, 6.132, -3.252], [0.0, 10.731, -1.084], [4.336, 4.599, -1.084], [-4.336, 4.599, -1.084], [0.0, 4.599, -1.084], [2.168, 3.066, -1.084], [-2.168, 3.066, -1.084], [-2.168, 9.198, -1.084], [2.168, 9.198, -1.084], [2.168, 1.533, 1.084], [-2.168, 1.533, 1.084], [-2.168, 7.665, 1.084], [2.168, 7.665, 1.084], [4.336, 6.132, 1.084], [0.0, 6.132, 1.084], [-8.672, 6.132, 1.084], [-4.336, 6.132, 1.084], [4.336, 4.599, 3.252], [0.0, 4.599, 3.252], [0.0, 10.731, 3.252], [-4.336, 4.599, 3.252], [-2.168, 3.066, 3.252], [2.168, 9.198, 3.252], [2.168, 3.066, 3.252], [-2.168, 9.198, 3.252], [-2.168, 1.533, 5.42], [2.168, 7.665, 5.42], [2.168, 1.533, 5.42], [-2.168, 7.665, 5.42], [0.0, 6.132, 5.42], [-4.336, 6.132, 5.42], [4.336, 6.132, 5.42], [0.0, 0.0, 5.42], [-0.025, 10.643, 7.5], [2.187, 9.233, 7.543], [-2.253, 9.22, 7.564], [-0.001, 4.596, 7.574], [2.207, 3.1, 7.579], [-4.304, 4.58, 7.594], [-2.138, 3.033, 7.624], [4.321, 4.687, 7.694], [-0.042, 6.308, 9.584], [-0.002, 12.126, 9.628], [-6.509, 7.54, 9.673], [2.153, 7.784, 9.736], [-2.236, 7.785, 9.781], [-4.223, 6.018, 9.803], [6.565, 7.595, 9.8], [4.27, 6.19, 9.958], [0.055, 4.892, 11.788], [1.735, 2.91, 11.97], [-0.943, 2.135, 12.102], [0.216, 11.146, 12.156], [-3.914, 4.532, 12.177], [1.492, 8.319, 12.28], [-5.414, 6.94, 12.292], [-2.826, 8.459, 12.362], [4.038, 5.606, 12.569], [4.414, 8.077, 14.018], [1.534, 6.004, 14.016], [6.434, 5.285, 14.036], [3.487, 3.213, 14.045], [-1.414, 4.008, 14.09], [0.584, 1.186, 14.098], [-0.397, 8.802, 14.112], [-6.172, 4.634, 14.136], [-3.338, 6.658, 14.234], [-0.887, 6.388, 14.514], [-1.862, 1.575, 14.563], [1.063, 3.618, 14.689], [2.068, 8.353, 14.747], [-5.719, 7.017, 14.799], [-2.818, 9.124, 14.819], [-3.779, 4.263, 14.887], [0.099, 11.12, 14.894], [5.283, 6.616, 16.004], [2.623, 4.713, 16.022], [-0.419, 2.586, 16.202], [0.546, 7.334, 16.228], [-2.255, 5.328, 16.291], [-4.265, 8.063, 16.341], [3.455, 9.374, 16.376], [-1.369, 10.103, 16.389], [-7.142, 6.023, 16.395], [0.14, 4.961, 16.957], [2.002, 2.299, 16.966], [2.966, 7.01, 16.979], [-2.8, 2.896, 16.979], [7.752, 6.364, 16.987], [-1.836, 7.711, 16.992], [4.903, 4.315, 17.0], [-4.723, 5.655, 17.003], [1.049, 9.73, 17.006], [0.564, 1.237, 18.95], [6.346, 5.323, 18.963], [3.459, 3.283, 18.955], [-1.35, 3.952, 18.942], [4.42, 8.039, 18.954], [1.536, 5.996, 18.949], [-3.281, 6.681, 18.957], [-6.174, 4.637, 18.961], [-0.397, 8.722, 18.961], [-5.696, 7.032, 19.002], [0.084, 11.116, 19.01], [-2.806, 9.07, 19.01], [1.055, 3.62, 18.992], [-1.846, 1.572, 19.002], [3.941, 5.665, 19.005], [-0.868, 6.335, 18.989], [-3.757, 4.291, 19.005], [2.013, 8.379, 19.008], [-7.139, 6.004, 20.976], [-1.356, 10.088, 20.981], [-4.249, 8.043, 20.978], [-0.394, 2.595, 20.981], [5.386, 6.683, 20.993], [2.497, 4.638, 20.988], [-2.315, 5.319, 20.974], [3.46, 9.408, 20.978], [0.567, 7.359, 20.982], [2.013, 2.255, 21.658], [7.794, 6.342, 21.661], [4.906, 4.297, 21.655], [0.088, 4.978, 21.657], [-2.804, 2.938, 21.656], [2.974, 7.024, 21.656], [-1.84, 7.703, 21.659], [-4.729, 5.66, 21.658], [1.051, 9.748, 21.658], [0.568, 1.236, 23.234], [6.349, 5.32, 23.242], [3.459, 3.28, 23.231], [-1.359, 3.962, 23.234], [4.419, 8.05, 23.232], [1.532, 6.003, 23.234], [-3.284, 6.682, 23.234], [-6.176, 4.641, 23.232], [-0.396, 8.728, 23.233], [1.05, 3.62, 23.905], [-1.843, 1.577, 23.892], [3.939, 5.664, 23.897], [-0.872, 6.343, 23.911], [-3.768, 4.3, 23.908], [2.011, 8.386, 23.903], [-2.806, 9.066, 23.907], [-5.694, 7.029, 23.91], [0.088, 11.113, 23.905], [-0.401, 2.596, 25.883], [5.386, 6.689, 25.88], [2.501, 4.646, 25.892], [-2.312, 5.314, 25.88], [3.458, 9.403, 25.878], [0.578, 7.359, 25.895], [-4.251, 8.055, 25.884], [-7.142, 6.009, 25.876], [-1.361, 10.093, 25.874], [2.01, 2.264, 25.934], [7.791, 6.349, 25.921], [4.905, 4.309, 25.927], [0.097, 4.978, 25.942], [-2.807, 2.932, 25.931], [2.983, 7.023, 25.934], [-1.834, 7.707, 25.927], [-4.728, 5.663, 25.923], [1.049, 9.749, 25.923]]}, "structure_relaxed_in_r2scan": {"lattice_angstrom": [[8.672, 6.132, 0.0], [-8.672, 6.132, 0.0], [-5.071, -2.044, 44.874]], "species": ["Ti", "Ti", "Ti", "Ti", "Ti", "Ti", "Ti", "Ti", "Ti", "Si", "Si", "Si", "Si", "Si", "Si", "Si", "Si", "Si", "Si", "Si", "Si", "Si", "Si", "Si", "Si", "Si", "Ti", "Ti", "Ti", "Ti", "Ti", "Ti", "Ti", "Ti", "Ti", "Sb", "Ga", "Ti", "Ga", "Sb", "Sb", "Ga", "Ga", "Sb", "Ga", "Sb", "Ga", "Sb", "Sb", "Sb", "Ga", "Ga", "Sb", "Ga", "Sb", "Ga", "Sb", "Ga", "Ga", "Sb", "Sb", "Sb", "Sb", "Sb", "Ga", "Ga", "Ga", "Ga", "Sb", "Sb", "Sb", "Sb", "Ga", "Ga", "Ga", "Ga", "Sb", "Sb", "Sb", "Sb", "Ga", "Ga", "Ga", "Ga", "Sb", "Sb", "Sb", "Sb", "Ga", "Ga", "Ga", "Ga", "Sb", "Sb", "Sb", "Sb", "Ga", "Ga", "Ga", "Ga", "Sb", "Sb", "Sb", "Sb", "Ga", "Ga", "Ga", "Ga", "Sb", "Ga", "Ga", "Sb", "Ga", "Sb", "Ga", "Sb", "Ga", "Ga", "Sb", "Sb", "Sb", "Ga", "Sb", "Ga", "Sb", "Ga", "Ga", "Sb", "Sb", "Ga", "Ti", "Ga", "Sb", "Ti", "Ti", "Ti", "Ti", "Ti", "Ti", "Ti", "Ti", "Ti", "Si", "Si", "Si", "Si", "Si", "Si", "Si", "Si", "Si", "Si", "Si", "Si", "Si", "Si", "Si", "Si", "Si", "Ti", "Ti", "Ti", "Ti", "Ti", "Ti", "Ti", "Ti", "Ti", "Si", "Si", "Si", "Si", "Si", "Si", "Si", "Si", "Si", "Si", "Si", "Si", "Si", "Si", "Si", "Si", "Si", "Si", "Ti", "Ti", "Ti", "Ti", "Ti", "Ti", "Ti", "Ti", "Ti", "Si", "Si", "Si", "Si", "Si", "Si", "Si", "Si", "Si", "Si", "Si", "Si", "Si", "Si", "Si", "Si", "Si", "Si", "Ti", "Ti", "Ti", "Ti", "Ti", "Ti", "Ti", "Ti", "Ti", "Si", "Si", "Si", "Si", "Si", "Si", "Si", "Si", "Si", "Si", "Si", "Si", "Si", "Si", "Si", "Si", "Si", "Si"], "cartesian_positions_angstrom": [[1.797, 8.733, -16.989], [-1.102, 6.669, -16.995], [-5.91, 7.369, -17.002], [-4.0, 4.632, -16.973], [-3.08, 9.427, -16.968], [3.705, 5.957, -16.969], [0.806, 3.948, -16.976], [-0.146, 11.501, -16.937], [-2.017, 1.902, -16.936], [-0.62, 9.098, -16.383], [-3.523, 7.017, -16.371], [1.286, 6.318, -16.357], [-6.416, 5.0, -16.294], [4.262, 8.384, -16.306], [6.077, 5.64, -16.168], [-1.604, 4.286, -16.23], [0.499, 1.659, -15.986], [3.114, 3.547, -15.982], [-2.052, 8.052, -14.915], [2.743, 7.345, -14.901], [-4.962, 6.06, -14.771], [0.796, 10.086, -14.8], [-0.095, 5.276, -14.739], [7.585, 6.679, -14.711], [4.64, 4.645, -14.546], [-3.052, 3.337, -14.604], [3.179, 9.729, -14.219], [0.349, 7.703, -14.162], [-2.539, 5.741, -14.133], [-1.578, 10.389, -14.067], [5.099, 7.089, -14.09], [-7.346, 6.288, -14.015], [-4.409, 8.366, -14.044], [-0.619, 2.894, -13.99], [2.25, 5.031, -14.01], [1.899, 2.546, -12.574], [-5.111, 5.344, -12.333], [0.997, 9.97, -12.283], [-0.685, 5.181, -12.272], [2.577, 7.605, -12.219], [-1.928, 8.094, -12.202], [5.617, 5.375, -12.077], [8.275, 5.998, -11.95], [-2.079, 1.883, -11.786], [2.128, 3.134, -9.972], [4.444, 4.538, -9.83], [2.288, 9.099, -9.788], [-4.391, 4.749, -9.793], [0.005, 4.733, -9.732], [0.016, 10.616, -9.64], [-2.139, 9.051, -9.627], [-2.201, 3.264, -9.57], [2.167, 1.638, -7.69], [4.382, 6.085, -7.635], [2.224, 7.644, -7.59], [-8.62, 6.184, -7.57], [6.504, 7.669, -7.574], [-4.415, 6.162, -7.563], [0.035, 6.176, -7.539], [-2.181, 7.576, -7.491], [-4.336, 4.599, -5.42], [0.0, 10.731, -5.42], [0.0, 4.599, -5.42], [4.336, 4.599, -5.42], [-2.168, 9.198, -5.42], [2.168, 3.066, -5.42], [2.168, 9.198, -5.42], [-2.168, 3.066, -5.42], [-2.168, 7.665, -3.252], [2.168, 1.533, -3.252], [2.168, 7.665, -3.252], [-2.168, 1.533, -3.252], [0.0, 0.0, -3.252], [4.336, 6.132, -3.252], [-4.336, 6.132, -3.252], [0.0, 6.132, -3.252], [0.0, 10.731, -1.084], [4.336, 4.599, -1.084], [-4.336, 4.599, -1.084], [0.0, 4.599, -1.084], [2.168, 3.066, -1.084], [-2.168, 3.066, -1.084], [-2.168, 9.198, -1.084], [2.168, 9.198, -1.084], [2.168, 1.533, 1.084], [-2.168, 1.533, 1.084], [-2.168, 7.665, 1.084], [2.168, 7.665, 1.084], [4.336, 6.132, 1.084], [0.0, 6.132, 1.084], [-8.672, 6.132, 1.084], [-4.336, 6.132, 1.084], [4.336, 4.599, 3.252], [0.0, 4.599, 3.252], [0.0, 10.731, 3.252], [-4.336, 4.599, 3.252], [-2.168, 3.066, 3.252], [2.168, 9.198, 3.252], [2.168, 3.066, 3.252], [-2.168, 9.198, 3.252], [-2.168, 1.533, 5.42], [2.168, 7.665, 5.42], [2.168, 1.533, 5.42], [-2.168, 7.665, 5.42], [0.0, 6.132, 5.42], [-4.336, 6.132, 5.42], [4.336, 6.132, 5.42], [0.0, 0.0, 5.42], [-0.017, 10.64, 7.49], [2.199, 9.24, 7.541], [-2.25, 9.226, 7.565], [-0.004, 4.607, 7.578], [2.215, 3.121, 7.569], [-4.285, 4.579, 7.591], [-2.126, 3.021, 7.635], [4.332, 4.703, 7.688], [-0.035, 6.334, 9.578], [0.024, 12.114, 9.626], [-6.494, 7.549, 9.634], [2.17, 7.804, 9.741], [-2.228, 7.816, 9.798], [-4.222, 6.034, 9.791], [6.604, 7.598, 9.826], [4.287, 6.196, 9.97], [0.075, 4.938, 11.785], [1.752, 2.919, 11.946], [-0.902, 2.295, 12.076], [0.224, 11.159, 12.201], [-3.937, 4.534, 12.221], [1.518, 8.26, 12.294], [-5.53, 6.893, 12.284], [-2.987, 8.415, 12.33], [4.056, 5.602, 12.572], [4.398, 8.092, 14.014], [1.534, 5.958, 13.989], [6.418, 5.296, 14.044], [3.477, 3.214, 14.015], [-1.423, 4.017, 14.089], [0.575, 1.185, 14.068], [-0.38, 8.798, 14.136], [-6.172, 4.627, 14.163], [-3.34, 6.655, 14.221], [-0.898, 6.398, 14.576], [-1.881, 1.574, 14.544], [1.065, 3.609, 14.713], [2.056, 8.336, 14.758], [-5.724, 7.012, 14.802], [-2.806, 9.12, 14.771], [-3.777, 4.273, 14.905], [0.102, 11.111, 14.917], [5.268, 6.609, 15.985], [2.653, 4.72, 15.984], [-0.443, 2.567, 16.167], [0.543, 7.342, 16.233], [-2.253, 5.315, 16.301], [-4.263, 8.062, 16.292], [3.441, 9.38, 16.368], [-1.369, 10.078, 16.374], [-7.139, 6.025, 16.387], [0.136, 4.962, 16.94], [2.007, 2.298, 16.938], [2.958, 7.008, 16.978], [-2.812, 2.888, 16.972], [7.745, 6.357, 16.971], [-1.848, 7.694, 16.976], [4.915, 4.298, 17.005], [-4.721, 5.664, 16.991], [1.052, 9.729, 17.0], [0.559, 1.235, 18.945], [6.339, 5.324, 18.96], [3.455, 3.285, 18.949], [-1.353, 3.946, 18.938], [4.421, 8.029, 18.954], [1.534, 5.988, 18.94], [-3.283, 6.678, 18.962], [-6.177, 4.636, 18.965], [-0.4, 8.716, 18.965], [-5.698, 7.031, 18.999], [0.078, 11.113, 19.008], [-2.81, 9.068, 19.009], [1.053, 3.617, 18.987], [-1.852, 1.564, 19.002], [3.938, 5.658, 18.992], [-0.867, 6.329, 18.992], [-3.763, 4.281, 19.007], [2.01, 8.372, 19.011], [-7.14, 6.004, 20.984], [-1.359, 10.088, 20.994], [-4.255, 8.041, 20.993], [-0.395, 2.593, 20.986], [5.385, 6.683, 21.002], [2.492, 4.632, 20.995], [-2.32, 5.316, 20.985], [3.457, 9.404, 20.988], [0.566, 7.356, 20.994], [2.01, 2.254, 21.663], [7.794, 6.342, 21.661], [4.902, 4.297, 21.659], [0.087, 4.974, 21.661], [-2.804, 2.933, 21.664], [2.977, 7.017, 21.662], [-1.842, 7.702, 21.663], [-4.731, 5.657, 21.665], [1.049, 9.747, 21.66], [0.566, 1.233, 23.216], [6.348, 5.32, 23.214], [3.456, 3.276, 23.216], [-1.357, 3.956, 23.215], [4.421, 8.041, 23.216], [1.532, 5.995, 23.218], [-3.286, 6.68, 23.216], [-6.178, 4.637, 23.216], [-0.397, 8.726, 23.216], [1.051, 3.614, 23.893], [-1.841, 1.575, 23.876], [3.938, 5.657, 23.882], [-0.874, 6.339, 23.893], [-3.768, 4.296, 23.888], [2.01, 8.379, 23.886], [-2.807, 9.067, 23.884], [-5.696, 7.025, 23.895], [0.087, 11.112, 23.883], [-0.405, 2.589, 25.875], [5.384, 6.683, 25.884], [2.501, 4.643, 25.89], [-2.316, 5.306, 25.871], [3.457, 9.397, 25.867], [0.579, 7.355, 25.885], [-4.252, 8.056, 25.877], [-7.147, 6.006, 25.87], [-1.363, 10.093, 25.867], [2.006, 2.26, 25.932], [7.787, 6.349, 25.918], [4.901, 4.31, 25.928], [0.094, 4.972, 25.94], [-2.805, 2.921, 25.924], [2.981, 7.014, 25.937], [-1.836, 7.703, 25.914], [-4.73, 5.661, 25.913], [1.047, 9.742, 25.914]]}}, {"contact_face": "(010)", "contact_strains_percent": [6.5, -0.7], "area_angstrom2": 79.8, "formula": "Ga41Sb39Si60Ti36", "electron_barrier_eV": 0.22, "hole_barrier_eV": 0.32, "interface_energy_J_per_m2": 0.82, "k_mesh": [4, 4, 1], "largest_force_eV_per_angstrom": 0.036, "relaxation_settled": true, "thickest_mixed_layer_angstrom": 0.0, "contact_atoms": 96, "contact_atoms_over_3.6_angstrom_from_the_semiconductors": 72, "structure_from_the_learned_potential": {"lattice_angstrom": [[4.336, 6.132, 0.0], [-8.672, 6.132, 0.0], [4.287, -2.999, 46.545]], "species": ["Ti", "Ti", "Ti", "Ti", "Ti", "Ti", "Si", "Si", "Si", "Si", "Si", "Si", "Si", "Si", "Si", "Si", "Si", "Si", "Ti", "Ti", "Ti", "Ti", "Ti", "Ti", "Sb", "Ga", "Ga", "Ga", "Ga", "Sb", "Sb", "Sb", "Ga", "Sb", "Ga", "Sb", "Ga", "Ga", "Sb", "Sb", "Ga", "Sb", "Ga", "Sb", "Sb", "Ga", "Ga", "Ga", "Sb", "Sb", "Sb", "Sb", "Ga", "Ga", "Ga", "Sb", "Sb", "Sb", "Ga", "Ga", "Ga", "Sb", "Sb", "Sb", "Ga", "Ga", "Ga", "Sb", "Sb", "Sb", "Ga", "Ga", "Ga", "Sb", "Sb", "Sb", "Ga", "Ga", "Ga", "Sb", "Sb", "Sb", "Ga", "Ga", "Ga", "Ga", "Sb", "Sb", "Ga", "Sb", "Ga", "Ga", "Sb", "Sb", "Ga", "Ga", "Sb", "Sb", "Sb", "Ga", "Ga", "Ga", "Ga", "Sb", "Ti", "Ti", "Ti", "Ti", "Ti", "Ti", "Si", "Si", "Si", "Si", "Si", "Si", "Si", "Si", "Si", "Si", "Si", "Si", "Ti", "Ti", "Ti", "Ti", "Ti", "Ti", "Si", "Si", "Si", "Si", "Si", "Si", "Si", "Si", "Si", "Si", "Si", "Si", "Ti", "Ti", "Ti", "Ti", "Ti", "Ti", "Si", "Si", "Si", "Si", "Si", "Si", "Si", "Si", "Si", "Si", "Si", "Si", "Ti", "Ti", "Ti", "Ti", "Ti", "Ti", "Si", "Si", "Si", "Si", "Si", "Si", "Si", "Si", "Si", "Si", "Si", "Si"], "cartesian_positions_angstrom": [[-5.385, 9.553, -19.056], [-1.766, 2.409, -19.053], [0.389, 5.439, -19.056], [-7.553, 6.479, -19.054], [-4.648, 4.456, -19.053], [-2.494, 7.503, -19.049], [-2.807, 10.032, -18.522], [2.858, 6.013, -18.476], [-2.134, 4.966, -18.463], [0.048, 8.001, -18.44], [0.79, 2.884, -18.402], [-5.04, 7.015, -18.384], [-4.296, 11.082, -17.076], [-0.702, 3.912, -16.869], [-1.423, 9.024, -16.818], [-3.56, 6.0, -16.794], [1.466, 7.009, -16.72], [-6.486, 8.025, -16.648], [-3.239, 3.44, -16.487], [-1.046, 6.467, -16.463], [-0.346, 1.323, -16.387], [-6.153, 5.428, -16.369], [-3.936, 8.588, -16.37], [1.875, 4.469, -16.333], [-4.486, 11.153, -14.488], [-5.016, 7.141, -14.468], [0.938, 2.584, -14.375], [-1.71, 2.843, -14.345], [-2.411, 8.702, -14.272], [-0.094, 5.151, -14.155], [-4.608, 4.318, -14.117], [-6.565, 7.681, -12.075], [-4.292, 6.032, -11.976], [-2.085, 1.639, -11.949], [-4.361, 12.217, -11.947], [-2.197, 7.649, -11.836], [0.085, 6.291, -11.81], [-6.498, 9.198, -9.816], [-4.334, 10.717, -9.769], [0.033, 4.63, -9.757], [-2.14, 3.114, -9.763], [-4.364, 4.584, -9.748], [-2.19, 9.187, -9.701], [-6.509, 7.668, -7.625], [-2.158, 1.561, -7.6], [4.327, 6.137, -7.591], [-4.346, 6.134, -7.585], [0.03, 6.139, -7.574], [-2.163, 7.641, -7.564], [-4.336, 4.599, -5.42], [-4.336, 10.731, -5.42], [0.0, 4.599, -5.42], [-2.168, 9.198, -5.42], [-6.504, 9.198, -5.42], [-2.168, 3.066, -5.42], [-2.168, 7.665, -3.252], [-6.504, 7.665, -3.252], [-2.168, 1.533, -3.252], [-4.336, 6.132, -3.252], [-4.336, 12.264, -3.252], [0.0, 6.132, -3.252], [-4.336, 4.599, -1.084], [-4.336, 10.731, -1.084], [0.0, 4.599, -1.084], [-2.168, 9.198, -1.084], [-6.504, 9.198, -1.084], [-2.168, 3.066, -1.084], [-2.168, 7.665, 1.084], [-6.504, 7.665, 1.084], [-2.168, 1.533, 1.084], [-4.336, 6.132, 1.084], [4.336, 6.132, 1.084], [0.0, 6.132, 1.084], [-4.336, 4.599, 3.252], [-4.336, 10.731, 3.252], [0.0, 4.599, 3.252], [-2.168, 9.198, 3.252], [-6.504, 9.198, 3.252], [-2.168, 3.066, 3.252], [-2.168, 7.665, 5.42], [-6.504, 7.665, 5.42], [-2.168, 1.533, 5.42], [-4.336, 6.132, 5.42], [4.336, 6.132, 5.42], [0.0, 6.132, 5.42], [-2.208, 9.214, 7.557], [0.027, 4.598, 7.574], [-4.369, 4.579, 7.579], [-2.154, 3.09, 7.582], [-4.351, 10.735, 7.613], [-6.495, 9.185, 7.62], [0.08, 6.267, 9.604], [-2.201, 7.591, 9.631], [-2.11, 1.638, 9.785], [4.3, 6.1, 9.8], [-4.308, 6.003, 9.815], [-6.573, 7.69, 9.896], [-4.708, 4.298, 11.946], [-0.153, 5.216, 11.983], [-1.77, 2.906, 12.159], [0.9, 2.62, 12.192], [-2.24, 8.28, 12.197], [-5.029, 7.168, 12.269], [-4.484, 11.172, 12.336], [1.817, 4.524, 14.153], [-6.2, 5.484, 14.181], [-3.981, 8.634, 14.191], [-0.401, 1.384, 14.211], [-1.097, 6.54, 14.293], [-3.287, 3.495, 14.316], [-6.535, 8.083, 14.464], [1.415, 7.068, 14.539], [-3.612, 6.048, 14.625], [-1.469, 9.101, 14.675], [-0.756, 3.971, 14.691], [-4.348, 11.14, 14.906], [-5.092, 7.076, 16.206], [0.74, 2.944, 16.223], [0.002, 8.062, 16.271], [-2.185, 5.024, 16.295], [2.805, 6.075, 16.298], [-2.862, 10.095, 16.363], [-2.547, 7.565, 16.87], [0.334, 5.502, 16.873], [-7.605, 6.542, 16.873], [-4.701, 4.519, 16.875], [-5.438, 9.614, 16.875], [-1.816, 2.471, 16.875], [1.792, 4.506, 18.837], [-3.983, 8.595, 18.837], [-1.096, 6.548, 18.84], [-0.374, 1.444, 18.836], [-6.151, 5.529, 18.838], [-3.259, 3.489, 18.842], [1.429, 7.062, 18.845], [-4.35, 11.15, 18.864], [-1.448, 9.102, 18.854], [-0.732, 3.993, 18.858], [-6.513, 8.082, 18.844], [-3.624, 6.041, 18.85], [2.874, 6.038, 20.82], [-2.901, 10.122, 20.818], [-0.011, 8.078, 20.822], [0.713, 2.966, 20.824], [-5.072, 7.059, 20.825], [-2.181, 5.015, 20.821], [0.348, 5.524, 21.384], [-5.432, 9.614, 21.384], [-2.542, 7.57, 21.386], [-1.819, 2.461, 21.386], [-7.602, 6.547, 21.384], [-4.71, 4.504, 21.385], [1.796, 4.504, 22.988], [-3.987, 8.591, 22.989], [-1.094, 6.548, 22.989], [-0.372, 1.438, 22.989], [-6.154, 5.527, 22.988], [-3.264, 3.481, 22.99], [-0.736, 3.994, 23.542], [-6.518, 8.082, 23.545], [-3.623, 6.034, 23.542], [1.436, 7.057, 23.548], [-4.347, 11.146, 23.546], [-1.461, 9.106, 23.546], [0.714, 2.978, 25.519], [-5.067, 7.064, 25.509], [-2.175, 5.021, 25.523], [2.889, 6.041, 25.516], [-2.905, 10.132, 25.524], [-0.011, 8.088, 25.503], [0.355, 5.529, 25.529], [-5.43, 9.615, 25.527], [-2.542, 7.572, 25.527], [-1.813, 2.464, 25.529], [-7.595, 6.555, 25.526], [-4.709, 4.511, 25.53]]}, "structure_relaxed_in_r2scan": {"lattice_angstrom": [[4.336, 6.132, 0.0], [-8.672, 6.132, 0.0], [4.278, -3.014, 46.545]], "species": ["Ti", "Ti", "Ti", "Ti", "Ti", "Ti", "Si", "Si", "Si", "Si", "Si", "Si", "Si", "Si", "Si", "Si", "Si", "Si", "Ti", "Ti", "Ti", "Ti", "Ti", "Ti", "Sb", "Ga", "Ga", "Ga", "Ga", "Sb", "Sb", "Sb", "Ga", "Sb", "Ga", "Sb", "Ga", "Ga", "Sb", "Sb", "Ga", "Sb", "Ga", "Sb", "Sb", "Ga", "Ga", "Ga", "Sb", "Sb", "Sb", "Sb", "Ga", "Ga", "Ga", "Sb", "Sb", "Sb", "Ga", "Ga", "Ga", "Sb", "Sb", "Sb", "Ga", "Ga", "Ga", "Sb", "Sb", "Sb", "Ga", "Ga", "Ga", "Sb", "Sb", "Sb", "Ga", "Ga", "Ga", "Sb", "Sb", "Sb", "Ga", "Ga", "Ga", "Ga", "Sb", "Sb", "Ga", "Sb", "Ga", "Ga", "Sb", "Sb", "Ga", "Ga", "Sb", "Sb", "Sb", "Ga", "Ga", "Ga", "Ga", "Sb", "Ti", "Ti", "Ti", "Ti", "Ti", "Ti", "Si", "Si", "Si", "Si", "Si", "Si", "Si", "Si", "Si", "Si", "Si", "Si", "Ti", "Ti", "Ti", "Ti", "Ti", "Ti", "Si", "Si", "Si", "Si", "Si", "Si", "Si", "Si", "Si", "Si", "Si", "Si", "Ti", "Ti", "Ti", "Ti", "Ti", "Ti", "Si", "Si", "Si", "Si", "Si", "Si", "Si", "Si", "Si", "Si", "Si", "Si", "Ti", "Ti", "Ti", "Ti", "Ti", "Ti", "Si", "Si", "Si", "Si", "Si", "Si", "Si", "Si", "Si", "Si", "Si", "Si"], "cartesian_positions_angstrom": [[-5.354, 9.582, -19.084], [-1.753, 2.42, -19.056], [0.401, 5.451, -19.06], [-7.556, 6.479, -19.073], [-4.639, 4.471, -19.05], [-2.487, 7.524, -19.056], [-2.779, 10.042, -18.495], [2.86, 6.026, -18.463], [-2.122, 4.976, -18.482], [0.047, 8.021, -18.421], [0.847, 2.859, -18.359], [-5.068, 7.071, -18.352], [-4.29, 11.097, -17.087], [-0.687, 3.925, -16.902], [-1.408, 9.022, -16.76], [-3.553, 6.027, -16.843], [1.477, 7.027, -16.722], [-6.474, 8.026, -16.502], [-3.223, 3.45, -16.463], [-1.018, 6.477, -16.448], [-0.325, 1.329, -16.388], [-6.139, 5.433, -16.377], [-3.938, 8.622, -16.352], [1.878, 4.479, -16.329], [-4.561, 11.19, -14.5], [-4.923, 7.022, -14.497], [0.921, 2.724, -14.358], [-1.71, 2.777, -14.344], [-2.428, 8.52, -14.249], [-0.183, 5.216, -14.144], [-4.643, 4.242, -14.121], [-6.573, 7.71, -12.126], [-4.312, 5.992, -11.986], [-2.104, 1.632, -11.939], [-4.354, 12.238, -11.934], [-2.204, 7.59, -11.784], [0.09, 6.255, -11.774], [-6.503, 9.164, -9.824], [-4.355, 10.712, -9.772], [0.043, 4.616, -9.726], [-2.137, 3.116, -9.764], [-4.374, 4.577, -9.748], [-2.206, 9.191, -9.703], [-6.512, 7.661, -7.621], [-2.165, 1.565, -7.6], [4.316, 6.13, -7.601], [-4.349, 6.125, -7.59], [0.022, 6.141, -7.569], [-2.172, 7.647, -7.564], [-4.336, 4.599, -5.42], [-4.336, 10.731, -5.42], [0.0, 4.599, -5.42], [-2.168, 9.198, -5.42], [-6.504, 9.198, -5.42], [-2.168, 3.066, -5.42], [-2.168, 7.665, -3.252], [-6.504, 7.665, -3.252], [-2.168, 1.533, -3.252], [-4.336, 6.132, -3.252], [-4.336, 12.264, -3.252], [0.0, 6.132, -3.252], [-4.336, 4.599, -1.084], [-4.336, 10.731, -1.084], [0.0, 4.599, -1.084], [-2.168, 9.198, -1.084], [-6.504, 9.198, -1.084], [-2.168, 3.066, -1.084], [-2.168, 7.665, 1.084], [-6.504, 7.665, 1.084], [-2.168, 1.533, 1.084], [-4.336, 6.132, 1.084], [4.336, 6.132, 1.084], [0.0, 6.132, 1.084], [-4.336, 4.599, 3.252], [-4.336, 10.731, 3.252], [0.0, 4.599, 3.252], [-2.168, 9.198, 3.252], [-6.504, 9.198, 3.252], [-2.168, 3.066, 3.252], [-2.168, 7.665, 5.42], [-6.504, 7.665, 5.42], [-2.168, 1.533, 5.42], [-4.336, 6.132, 5.42], [4.336, 6.132, 5.42], [0.0, 6.132, 5.42], [-2.206, 9.225, 7.552], [0.041, 4.588, 7.552], [-4.365, 4.585, 7.574], [-2.144, 3.096, 7.574], [-4.357, 10.736, 7.605], [-6.49, 9.164, 7.629], [0.081, 6.252, 9.57], [-2.195, 7.586, 9.606], [-2.124, 1.643, 9.764], [4.31, 6.13, 9.772], [-4.308, 5.992, 9.816], [-6.578, 7.734, 9.946], [-4.749, 4.259, 11.947], [-0.192, 5.256, 11.963], [-1.774, 2.869, 12.142], [0.865, 2.727, 12.168], [-2.221, 8.09, 12.206], [-4.925, 7.057, 12.287], [-4.527, 11.21, 12.333], [1.825, 4.529, 14.135], [-6.197, 5.478, 14.182], [-3.985, 8.653, 14.18], [-0.378, 1.369, 14.198], [-1.07, 6.537, 14.267], [-3.273, 3.488, 14.281], [-6.524, 8.078, 14.318], [1.428, 7.074, 14.556], [-3.61, 6.058, 14.672], [-1.461, 9.09, 14.604], [-0.744, 3.971, 14.712], [-4.35, 11.14, 14.906], [-5.131, 7.118, 16.17], [0.791, 2.907, 16.171], [-0.006, 8.073, 16.244], [-2.172, 5.025, 16.306], [2.808, 6.072, 16.286], [-2.844, 10.093, 16.325], [-2.546, 7.571, 16.874], [0.344, 5.503, 16.875], [-7.61, 6.53, 16.891], [-4.699, 4.518, 16.867], [-5.418, 9.627, 16.902], [-1.809, 2.469, 16.871], [1.792, 4.504, 18.845], [-3.988, 8.584, 18.848], [-1.093, 6.55, 18.842], [-0.37, 1.444, 18.842], [-6.147, 5.531, 18.844], [-3.263, 3.481, 18.842], [1.429, 7.061, 18.843], [-4.347, 11.147, 18.85], [-1.451, 9.103, 18.843], [-0.723, 3.987, 18.838], [-6.508, 8.081, 18.838], [-3.627, 6.044, 18.831], [2.878, 6.041, 20.833], [-2.896, 10.124, 20.831], [-0.011, 8.082, 20.836], [0.715, 2.97, 20.838], [-5.07, 7.06, 20.837], [-2.178, 5.017, 20.826], [0.35, 5.527, 21.381], [-5.43, 9.614, 21.376], [-2.539, 7.57, 21.381], [-1.817, 2.462, 21.38], [-7.597, 6.549, 21.377], [-4.705, 4.506, 21.382], [1.798, 4.504, 22.986], [-3.987, 8.594, 22.987], [-1.093, 6.549, 22.99], [-0.369, 1.44, 22.985], [-6.153, 5.529, 22.987], [-3.261, 3.484, 22.99], [-0.733, 3.995, 23.527], [-6.514, 8.084, 23.537], [-3.62, 6.038, 23.526], [1.441, 7.059, 23.531], [-4.348, 11.148, 23.528], [-1.459, 9.108, 23.53], [0.707, 2.978, 25.534], [-5.063, 7.053, 25.527], [-2.172, 5.017, 25.526], [2.885, 6.038, 25.523], [-2.909, 10.126, 25.524], [-0.01, 8.081, 25.514], [0.351, 5.522, 25.519], [-5.429, 9.616, 25.523], [-2.546, 7.573, 25.521], [-1.81, 2.466, 25.522], [-7.599, 6.548, 25.524], [-4.707, 4.511, 25.522]]}}, {"contact_face": "(010)", "contact_strains_percent": [5.3, 0.4], "area_angstrom2": 79.8, "formula": "Ga40Sb39Si60Ti37", "electron_barrier_eV": 0.19, "hole_barrier_eV": 0.34, "interface_energy_J_per_m2": 0.75, "rough_electron_barriers_at_the_semiconductors_upper_and_lower_faces_from_the_field_in_its_middle_eV": [0.26, 0.12], "k_mesh": [4, 4, 1], "largest_force_eV_per_angstrom": 0.114, "relaxation_settled": true, "thickest_mixed_layer_angstrom": 0.4, "contact_atoms": 97, "contact_atoms_over_3.6_angstrom_from_the_semiconductors": 72, "structure_from_the_learned_potential": {"lattice_angstrom": [[4.336, 6.132, 0.0], [-8.672, 6.132, 0.0], [-1.056, 4.515, 46.587]], "species": ["Ti", "Ti", "Ti", "Ti", "Ti", "Ti", "Si", "Si", "Si", "Si", "Si", "Si", "Si", "Si", "Si", "Si", "Si", "Si", "Ti", "Ti", "Ti", "Ti", "Ti", "Ti", "Sb", "Ga", "Ga", "Ga", "Ti", "Sb", "Sb", "Sb", "Ga", "Ga", "Sb", "Sb", "Ga", "Ga", "Sb", "Sb", "Sb", "Ga", "Ga", "Sb", "Sb", "Sb", "Ga", "Ga", "Ga", "Sb", "Sb", "Sb", "Ga", "Ga", "Ga", "Sb", "Sb", "Sb", "Ga", "Ga", "Ga", "Sb", "Sb", "Sb", "Ga", "Ga", "Ga", "Sb", "Sb", "Sb", "Ga", "Ga", "Ga", "Sb", "Sb", "Sb", "Ga", "Ga", "Ga", "Sb", "Ga", "Ga", "Ga", "Sb", "Sb", "Ga", "Sb", "Ga", "Sb", "Sb", "Ga", "Ga", "Sb", "Sb", "Ga", "Ga", "Sb", "Sb", "Sb", "Ga", "Ga", "Ga", "Ga", "Sb", "Ti", "Ti", "Ti", "Ti", "Ti", "Ti", "Si", "Si", "Si", "Si", "Si", "Si", "Si", "Si", "Si", "Si", "Si", "Si", "Ti", "Ti", "Ti", "Ti", "Ti", "Ti", "Si", "Si", "Si", "Si", "Si", "Si", "Si", "Si", "Si", "Si", "Si", "Si", "Ti", "Ti", "Ti", "Ti", "Ti", "Ti", "Si", "Si", "Si", "Si", "Si", "Si", "Si", "Si", "Si", "Si", "Si", "Si", "Ti", "Ti", "Ti", "Ti", "Ti", "Ti", "Si", "Si", "Si", "Si", "Si", "Si", "Si", "Si", "Si", "Si", "Si", "Si"], "cartesian_positions_angstrom": [[-0.715, 7.107, -16.904], [-3.623, 9.141, -16.883], [2.151, 5.068, -16.866], [-2.9, 4.04, -16.868], [-5.772, 6.078, -16.84], [0.002, 1.997, -16.821], [-3.284, 6.55, -16.248], [-1.048, 9.688, -16.246], [-3.986, 11.68, -16.217], [-0.407, 4.545, -16.196], [-6.131, 8.648, -16.169], [1.794, 7.669, -16.166], [-2.162, 8.12, -14.928], [0.723, 6.076, -14.739], [-7.2, 7.066, -14.693], [-5.105, 10.208, -14.635], [-4.326, 5.045, -14.613], [-1.494, 3.072, -14.482], [3.274, 6.604, -14.215], [-2.563, 10.59, -14.185], [-1.803, 5.662, -14.184], [1.084, 3.527, -14.168], [0.29, 8.56, -14.112], [-4.622, 7.676, -14.104], [-2.196, 8.11, -12.324], [-0.028, 5.28, -12.282], [-5.244, 5.5, -12.27], [-7.921, 5.909, -12.149], [2.712, 4.71, -12.14], [1.794, 7.423, -11.923], [-6.466, 8.116, -11.918], [-4.321, 4.595, -9.888], [-2.178, 2.941, -9.847], [-2.127, 9.15, -9.776], [-4.224, 10.832, -9.736], [-0.051, 4.549, -9.694], [2.23, 3.213, -9.573], [-4.321, 6.079, -7.646], [-2.184, 7.646, -7.6], [2.13, 7.67, -7.591], [-6.456, 7.658, -7.567], [-0.023, 6.136, -7.565], [-0.008, 0.068, -7.552], [-4.336, 4.599, -5.42], [-4.336, 10.731, -5.42], [0.0, 4.599, -5.42], [-2.168, 9.198, -5.42], [-6.504, 9.198, -5.42], [-2.168, 3.066, -5.42], [-2.168, 7.665, -3.252], [-6.504, 7.665, -3.252], [-2.168, 1.533, -3.252], [-4.336, 6.132, -3.252], [-4.336, 12.264, -3.252], [0.0, 6.132, -3.252], [-4.336, 4.599, -1.084], [-4.336, 10.731, -1.084], [0.0, 4.599, -1.084], [-2.168, 9.198, -1.084], [-6.504, 9.198, -1.084], [-2.168, 3.066, -1.084], [-2.168, 7.665, 1.084], [-6.504, 7.665, 1.084], [-2.168, 1.533, 1.084], [-4.336, 6.132, 1.084], [4.336, 6.132, 1.084], [0.0, 6.132, 1.084], [-4.336, 4.599, 3.252], [-4.336, 10.731, 3.252], [0.0, 4.599, 3.252], [-2.168, 9.198, 3.252], [-6.504, 9.198, 3.252], [-2.168, 3.066, 3.252], [-2.168, 7.665, 5.42], [-6.504, 7.665, 5.42], [-2.168, 1.533, 5.42], [-4.336, 6.132, 5.42], [4.336, 6.132, 5.42], [0.0, 6.132, 5.42], [-4.336, 4.575, 7.567], [-2.145, 3.069, 7.574], [-2.182, 9.196, 7.585], [-6.516, 9.199, 7.594], [0.004, 4.621, 7.599], [-4.344, 10.733, 7.629], [-4.367, 6.116, 9.709], [-2.205, 7.647, 9.746], [0.018, 6.175, 9.76], [-2.144, 1.556, 9.751], [-6.509, 7.648, 9.773], [-4.338, 12.259, 9.824], [-2.107, 3.21, 11.806], [-4.376, 4.581, 11.847], [0.076, 4.67, 11.928], [-2.146, 9.113, 11.959], [-6.524, 9.135, 11.96], [-4.404, 10.751, 12.094], [-2.453, 7.418, 14.086], [-2.333, 2.068, 14.139], [0.492, 5.848, 14.303], [-4.529, 5.623, 14.306], [3.146, 5.676, 14.424], [-2.864, 10.213, 14.519], [-6.655, 8.111, 14.524], [-0.312, 1.422, 16.332], [-4.011, 8.499, 16.364], [-6.106, 5.548, 16.381], [1.798, 4.407, 16.393], [-1.061, 6.543, 16.414], [-3.229, 3.422, 16.413], [-0.729, 3.976, 16.747], [-4.33, 11.105, 16.767], [-3.569, 5.971, 16.879], [-1.418, 9.095, 16.881], [1.46, 6.997, 16.947], [-6.491, 8.04, 17.134], [-1.768, 2.439, 18.389], [-2.504, 7.54, 18.407], [0.358, 5.455, 18.427], [-4.665, 4.464, 18.438], [-5.363, 9.619, 18.453], [-7.618, 6.46, 18.452], [2.905, 5.996, 19.075], [-2.858, 10.085, 19.079], [0.029, 8.036, 19.089], [-2.146, 4.976, 19.094], [-5.032, 7.012, 19.098], [0.736, 2.921, 19.101], [-0.34, 1.395, 21.031], [1.829, 4.462, 21.03], [-3.227, 3.441, 21.03], [-1.059, 6.509, 21.028], [-6.119, 5.487, 21.032], [-3.949, 8.554, 21.028], [-6.479, 8.042, 21.101], [-4.312, 11.109, 21.083], [-0.701, 3.955, 21.087], [1.471, 7.02, 21.084], [-3.585, 6.001, 21.09], [-1.42, 9.066, 21.082], [-7.568, 6.506, 23.038], [-5.394, 9.577, 23.035], [-1.784, 2.419, 23.04], [0.385, 5.487, 23.035], [-4.672, 4.463, 23.037], [-2.503, 7.533, 23.037], [0.741, 2.931, 23.65], [2.91, 5.999, 23.651], [-2.146, 4.975, 23.652], [0.023, 8.042, 23.653], [-5.036, 7.019, 23.648], [-2.867, 10.085, 23.651], [-0.343, 1.4, 25.168], [1.826, 4.465, 25.162], [-3.228, 3.442, 25.17], [-1.06, 6.507, 25.166], [-6.116, 5.485, 25.165], [-3.95, 8.552, 25.163], [-0.699, 3.959, 25.784], [1.462, 7.014, 25.779], [-3.583, 6.0, 25.773], [-1.422, 9.056, 25.777], [-6.481, 8.045, 25.768], [-4.318, 11.104, 25.77], [-1.787, 2.423, 27.725], [0.388, 5.487, 27.745], [-4.668, 4.467, 27.715], [-2.503, 7.532, 27.743], [-7.564, 6.51, 27.699], [-5.395, 9.577, 27.719], [0.749, 2.933, 27.78], [2.915, 5.998, 27.78], [-2.14, 4.984, 27.795], [0.023, 8.04, 27.796], [-5.03, 7.025, 27.77], [-2.865, 10.088, 27.772]]}, "structure_relaxed_in_r2scan": {"lattice_angstrom": [[4.336, 6.132, 0.0], [-8.672, 6.132, 0.0], [-1.075, 4.524, 46.564]], "species": ["Ti", "Ti", "Ti", "Ti", "Ti", "Ti", "Si", "Si", "Si", "Si", "Si", "Si", "Si", "Si", "Si", "Si", "Si", "Si", "Ti", "Ti", "Ti", "Ti", "Ti", "Ti", "Sb", "Ga", "Ga", "Ga", "Ti", "Sb", "Sb", "Sb", "Ga", "Ga", "Sb", "Sb", "Ga", "Ga", "Sb", "Sb", "Sb", "Ga", "Ga", "Sb", "Sb", "Sb", "Ga", "Ga", "Ga", "Sb", "Sb", "Sb", "Ga", "Ga", "Ga", "Sb", "Sb", "Sb", "Ga", "Ga", "Ga", "Sb", "Sb", "Sb", "Ga", "Ga", "Ga", "Sb", "Sb", "Sb", "Ga", "Ga", "Ga", "Sb", "Sb", "Sb", "Ga", "Ga", "Ga", "Sb", "Ga", "Ga", "Ga", "Sb", "Sb", "Ga", "Sb", "Ga", "Sb", "Sb", "Ga", "Ga", "Sb", "Sb", "Ga", "Ga", "Sb", "Sb", "Sb", "Ga", "Ga", "Ga", "Ga", "Sb", "Ti", "Ti", "Ti", "Ti", "Ti", "Ti", "Si", "Si", "Si", "Si", "Si", "Si", "Si", "Si", "Si", "Si", "Si", "Si", "Ti", "Ti", "Ti", "Ti", "Ti", "Ti", "Si", "Si", "Si", "Si", "Si", "Si", "Si", "Si", "Si", "Si", "Si", "Si", "Ti", "Ti", "Ti", "Ti", "Ti", "Ti", "Si", "Si", "Si", "Si", "Si", "Si", "Si", "Si", "Si", "Si", "Si", "Si", "Ti", "Ti", "Ti", "Ti", "Ti", "Ti", "Si", "Si", "Si", "Si", "Si", "Si", "Si", "Si", "Si", "Si", "Si", "Si"], "cartesian_positions_angstrom": [[-0.704, 7.1, -16.899], [-3.598, 9.121, -16.885], [2.19, 5.046, -16.841], [-2.862, 4.024, -16.875], [-5.77, 6.073, -16.843], [0.024, 1.985, -16.811], [-3.268, 6.527, -16.264], [-1.024, 9.686, -16.273], [-3.966, 11.639, -16.198], [-0.376, 4.538, -16.183], [-6.094, 8.655, -16.167], [1.828, 7.654, -16.171], [-2.152, 8.114, -14.946], [0.731, 6.083, -14.706], [-7.193, 7.065, -14.712], [-5.06, 10.186, -14.549], [-4.301, 5.016, -14.61], [-1.473, 3.055, -14.504], [3.285, 6.577, -14.195], [-2.502, 10.572, -14.17], [-1.82, 5.656, -14.172], [1.112, 3.555, -14.148], [0.293, 8.577, -14.141], [-4.604, 7.627, -14.105], [-2.217, 8.117, -12.346], [-0.093, 5.289, -12.239], [-5.291, 5.575, -12.259], [-7.957, 5.844, -12.131], [2.57, 4.771, -11.989], [1.758, 7.458, -11.937], [-6.532, 8.135, -11.935], [-4.334, 4.602, -9.906], [-2.19, 2.95, -9.854], [-2.122, 9.14, -9.772], [-4.223, 10.824, -9.693], [-0.05, 4.542, -9.683], [2.236, 3.206, -9.556], [-4.323, 6.065, -7.654], [-2.187, 7.641, -7.59], [2.119, 7.683, -7.596], [-6.455, 7.65, -7.557], [-0.024, 6.134, -7.565], [-0.016, 0.082, -7.538], [-4.336, 4.599, -5.42], [-4.336, 10.731, -5.42], [0.0, 4.599, -5.42], [-2.168, 9.198, -5.42], [-6.504, 9.198, -5.42], [-2.168, 3.066, -5.42], [-2.168, 7.665, -3.252], [-6.504, 7.665, -3.252], [-2.168, 1.533, -3.252], [-4.336, 6.132, -3.252], [-4.336, 12.264, -3.252], [0.0, 6.132, -3.252], [-4.336, 4.599, -1.084], [-4.336, 10.731, -1.084], [0.0, 4.599, -1.084], [-2.168, 9.198, -1.084], [-6.504, 9.198, -1.084], [-2.168, 3.066, -1.084], [-2.168, 7.665, 1.084], [-6.504, 7.665, 1.084], [-2.168, 1.533, 1.084], [-4.336, 6.132, 1.084], [4.336, 6.132, 1.084], [0.0, 6.132, 1.084], [-4.336, 4.599, 3.252], [-4.336, 10.731, 3.252], [0.0, 4.599, 3.252], [-2.168, 9.198, 3.252], [-6.504, 9.198, 3.252], [-2.168, 3.066, 3.252], [-2.168, 7.665, 5.42], [-6.504, 7.665, 5.42], [-2.168, 1.533, 5.42], [-4.336, 6.132, 5.42], [4.336, 6.132, 5.42], [0.0, 6.132, 5.42], [-4.341, 4.576, 7.56], [-2.145, 3.075, 7.569], [-2.184, 9.191, 7.586], [-6.52, 9.194, 7.605], [0.007, 4.626, 7.592], [-4.342, 10.731, 7.627], [-4.376, 6.107, 9.705], [-2.207, 7.627, 9.728], [0.035, 6.18, 9.745], [-2.131, 1.56, 9.73], [-6.517, 7.64, 9.777], [-4.342, 12.241, 9.832], [-2.088, 3.203, 11.782], [-4.388, 4.522, 11.803], [0.068, 4.702, 11.917], [-2.17, 9.062, 11.95], [-6.529, 9.164, 11.946], [-4.398, 10.754, 12.116], [-2.488, 7.348, 14.078], [-2.294, 2.115, 14.134], [0.47, 5.884, 14.302], [-4.575, 5.517, 14.249], [3.107, 5.715, 14.412], [-2.755, 10.123, 14.531], [-6.714, 8.127, 14.546], [-0.32, 1.415, 16.345], [-3.98, 8.515, 16.385], [-6.114, 5.548, 16.371], [1.811, 4.432, 16.398], [-1.058, 6.54, 16.423], [-3.23, 3.414, 16.411], [-0.736, 3.989, 16.852], [-4.318, 11.098, 16.739], [-3.56, 5.963, 16.82], [-1.417, 9.092, 16.906], [1.459, 7.006, 16.955], [-6.473, 8.048, 17.142], [-1.767, 2.437, 18.427], [-2.505, 7.527, 18.421], [0.366, 5.467, 18.444], [-4.656, 4.492, 18.431], [-5.35, 9.632, 18.471], [-7.604, 6.453, 18.463], [2.917, 5.998, 19.089], [-2.854, 10.094, 19.101], [0.034, 8.048, 19.109], [-2.141, 4.976, 19.112], [-5.027, 7.022, 19.115], [0.744, 2.925, 19.098], [-0.337, 1.398, 21.05], [1.837, 4.464, 21.048], [-3.227, 3.444, 21.045], [-1.056, 6.513, 21.044], [-6.115, 5.488, 21.053], [-3.946, 8.553, 21.051], [-6.474, 8.042, 21.095], [-4.305, 11.11, 21.096], [-0.696, 3.956, 21.086], [1.47, 7.023, 21.086], [-3.585, 5.999, 21.087], [-1.419, 9.07, 21.082], [-7.561, 6.512, 23.043], [-5.394, 9.577, 23.04], [-1.779, 2.419, 23.041], [0.389, 5.486, 23.037], [-4.671, 4.466, 23.044], [-2.504, 7.53, 23.04], [0.747, 2.932, 23.636], [2.915, 6.0, 23.635], [-2.14, 4.974, 23.632], [0.027, 8.042, 23.631], [-5.03, 7.02, 23.638], [-2.863, 10.086, 23.637], [-0.338, 1.399, 25.173], [1.831, 4.466, 25.168], [-3.224, 3.441, 25.17], [-1.058, 6.509, 25.168], [-6.115, 5.485, 25.174], [-3.945, 8.552, 25.173], [-0.697, 3.957, 25.776], [1.466, 7.018, 25.773], [-3.581, 5.994, 25.772], [-1.414, 9.059, 25.772], [-6.477, 8.048, 25.765], [-4.314, 11.108, 25.762], [-1.779, 2.416, 27.726], [0.386, 5.488, 27.736], [-4.674, 4.465, 27.724], [-2.504, 7.533, 27.726], [-7.559, 6.506, 27.695], [-5.395, 9.572, 27.715], [0.748, 2.929, 27.751], [2.914, 5.992, 27.753], [-2.144, 4.975, 27.77], [0.026, 8.038, 27.77], [-5.031, 7.019, 27.748], [-2.87, 10.087, 27.748]]}}], "notes_on_the_results": {"notes": ["at electron barriers under 0.20 eV the Fermi level is inside r²SCAN's own conduction band, whose electrons may hold the barrier up", "the search could add or remove atoms at the chemical potentials given, as if from a reservoir, and the interface energy includes what that gained; had the two crystals been their only source, with pure elements left over, the same cells would give 1.47 J/m², or less if those elements reacted in turn", "the calculated gap is 0.2 to 0.4 eV narrower than the measured one"]}, "run_times": ["structure search with the learned potential PET-MAD, 3 runs (176 to 240 atoms): 762 to 1,659 s each on 16 vCPUs (AMD EPYC, Intel Xeon).", "r²SCAN relaxation in our DFT code (240 atoms): 292 s on 60 vCPUs (Intel Xeon).", "r²SCAN single point in our DFT code (240 atoms): 927 s on 60 vCPUs (AMD EPYC).", "r²SCAN relaxation in our DFT code, 2 runs (176 atoms): 250 to 363 s each on 16 vCPUs (AMD EPYC).", "r²SCAN single point in our DFT code, 2 runs (176 atoms): 171 to 196 s each on 60 vCPUs (AMD EPYC)."]}